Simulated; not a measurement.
{"formula": "HoPdSn", "space_group": "Pnma", "property": "plasma frequency and Fermi velocity", "method": {"name": "r²SCAN", "program": "Our DFT code and BoltzTraP2 26.3.1", "known_error": "In our tests on 28 metals, its plasma frequencies missed the measured ones by 13% in the median and were mostly too high, most of all in the magnets Fe and FeSn, at 1.7 and 2.6 times the measured."}, "notes": ["BoltzTraP2 interpolated the bands from 2358 irreducible k-points. The sums over the Fermi surface are at 300 K, without spin–orbit coupling. The plasma frequency is Drude's, unscreened. All electrons are taken to have one mean free path λ, which isn't calculated. Correlations that make electrons heavier are left out.", "The remaining notes are on the crystal's structure and ground state.", "A real form can lie above another if it is made at high pressure or temperature. DFT can also misrank two forms, as r²SCAN puts rutile above anatase, and hcp Co above bcc.", "Ho is calculated as trivalent, with its 4f electrons held in the core, so their moment and levels are left out. Its PAW file is pslibrary's, regenerated with an added f projector that was set by agreement with VASP.", "The ground state's values with spin–orbit coupling are our DFT code's without it, plus the changes that VASP finds in r²SCAN, since our DFT code can't add it with our PAW files that hold 4f electrons in the core."], "structure": {"cell": {"a": 7.153, "b": 4.606, "c": 7.899}, "sites": [["Ho", "4c", -0.0093, 0.25, 0.2077], ["Pd", "4c", 0.2035, 0.25, 0.5829], ["Sn", "4c", 0.3032, 0.25, 0.9117]], "relaxed_in": "r²SCAN", "starting_structure": "a measured one from the Crystallography Open Database"}, "values": {"plasma_frequency_eV": 3.85, "rms_fermi_velocity_1e5_m_per_s": 5.46, "resistivity_times_mean_free_path_1e-16_ohm_m2": 19.0, "lowest_plasma_frequency_eV": 3.51, "highest_plasma_frequency_eV": 4.34, "resistivity_times_mean_free_path_along_best_axis_1e-16_ohm_m2": 14.7, "resistivity_times_mean_free_path_along_worst_axis_1e-16_ohm_m2": 26.4}, "ground_state": {"method": "r²SCAN", "program": "our DFT code", "energy_above_hull_meV_per_atom": 10, "magnetic_order_without_4f_moments": "none"}, "notes_on_the_results": {"notes": ["The plasma frequency is 4.34 eV along b, 3.65 along a and 3.51 along c, with a root mean square of 3.85. On their own k-mesh, these sums have 0.41 states per eV and atom at the Fermi level.", "The resistivity times λ is 14.7 × 10⁻¹⁶ Ω m² along b, 19.2 along a and 26.4 along c, with a harmonic mean of 19.0.", "The remaining notes are on the crystal's structure and ground state.", "The crystal lies 10 meV per atom above another structure of this formula, one built by analogy with a form of HoPtSn, in space group P-62m."]}, "run_times": {"this_property": ["Our DFT code, r²SCAN single point with band energies, 10 runs (12 atoms, 168 k-points): from 12 s (bands at 60 k-points) to 46 s (bands at 1,179 k-points) on 16 vCPUs (AMD EPYC), summing to 4.5 min.", "BoltzTraP2, band interpolation and Boltzmann transport, 5 runs (12 atoms, 6 bands): from 4 s (60 irreducible k-points) to 40 s (2,358 irreducible k-points) on 4 vCPUs (AMD EPYC), summing to 64 s.", "Together these used 77 vCPU-minutes."]}}